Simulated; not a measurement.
{"formula": "Rh2Pd2Pt3", "space_group": "C2/m", "property": "plasma frequency and Fermi velocity", "method": {"name": "r²SCAN", "program": "The DFT code and BoltzTraP2 26.3.1", "known_error": "In our tests on 28 metals, its plasma frequencies missed the measured ones by 13% in the median and were mostly too high, most of all in the magnets Fe and FeSn, at 1.7 and 2.6 times the measured."}, "notes": ["These are the figures of the magnetic order that is given, and can change much with that order.", "The remaining notes are on the crystal's structure and ground state.", "The magnetic orders were compared without spin–orbit coupling, which is strong on Rh, and can change which is lowest.", "r²SCAN can give a metal moments that are too large, or that the real one lacks, and can choose the wrong order."], "caution": "Some of these results are doubtful; see the notes after them.", "values": {"plasma_frequency_eV": null, "rms_fermi_velocity_1e5_m_per_s": null, "resistivity_times_mean_free_path_1e-16_ohm_m2": null, "spin_polarisation_of_current_percent": null}, "structure": {"cell": {"a": 8.756, "b": 3.874, "c": 6.175, "beta": 98.06}, "sites": [["Rh", "4i", 0.1435, 0, 0.4331], ["Pd", "4i", 0.2877, 0, 0.8549], ["Pt", "2a", 0, 0, 0], ["Pt", "4i", 0.4282, 0, 0.2904]], "relaxed_in": "r²SCAN", "starting_structure": "a calculated one from the Alexandria database"}, "ground_state": {"method": "r²SCAN", "program": "dft", "energy_above_hull_meV_per_atom": 25, "magnetic_order": "ferromagnetic"}, "notes_on_the_results": {"notes": ["The sums over the Fermi surface are at 300 K, without spin–orbit coupling. The plasma frequency is Drude's, unscreened. All electrons are taken to have one mean free path λ, which isn't calculated. Correlations that make electrons heavier are left out. The figures below failed a check, so they are only a guide, and aren't given as values.", "The plasma frequency is 5.78 eV at 18° from the normal to the ab plane, 5.65 along b and 5.33 at 18° from a, with a root mean square of 5.59. The root-mean-square velocity is 3.78 × 10⁵ m/s.", "The resistivity times λ is 6.55 × 10⁻¹⁶ Ω m² along b, 6.81 at 14° from [101] and 7.62 at 6° from [10−1], with a harmonic mean of 6.97.", "The mean plasma frequency is 3.78 eV for the majority spin and 4.12 eV for the minority spin, which add in squares. In these sums the two spins have 0.58 and 0.66 states per eV and atom, with root-mean-square velocities of 3.74 and 3.81 × 10⁵ m/s. With one relaxation time, the current's spin polarisation is 9%, in favour of the minority spin.", "These figures aren't quite converged: between the two densest k-meshes that were used, the lowest, the middle and the highest plasma frequency differ by 0.15, 0.14 and 0.22 eV, and their root mean square by 3%.", "These figures fail our check of the slopes at some points, where the interpolated ones are about 6% too shallow."]}, "run_times": {"this_property": ["r²SCAN single point with band energies, 41 runs (7 atoms, 864 k-points, spin-polarised): from 18 s (bands at 539 k-points) to 37 s (bands at 320 k-points) on 16 vCPUs (AMD EPYC), summing to 19 min.", "BoltzTraP2, band interpolation and Boltzmann transport, 3 runs (7 atoms): from 21 s (17 bands, 573 irreducible k-points) to 35 s (18 bands, 1,513 irreducible k-points) on 4 vCPUs (AMD EPYC), summing to 78 s.", "BoltzTraP2, band interpolation and Boltzmann transport, 2 runs (7 atoms, 18 bands): 1.8 min (4,193 irreducible k-points) and 8.5 min (12,389 irreducible k-points) on 32 vCPUs.", "Together these used 11 vCPU-hours."]}}